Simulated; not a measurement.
{"series": "AlN with 4 X on cation sites and 4 Zr on cation sites, in a cell of 48 formula units, as a film at +2% strain", "what_changes": "the element X", "about": "These values are gathered from the members' own records, and the series may have further members that aren't given here. A pair of members is compared in the methods that have both. The methods disagree on it if two put it in opposite orders, each by more than any stated margin, and it's otherwise too close to tell if one is within that margin. Signs are counted likewise. A percentage is null where the mean size is within the margin. Agreement between methods doesn't show that they're right.", "quantities": [{"quantity": "the wurtzite phase's gap, in eV", "methods_and_checks": ["DFT, from structures that the learned potential PET-MAD proposed. Each semilocal functional has its own relaxations, and any other method is a single point on those of r²SCAN+rVV10. A film is a bulk cell, strained from its own composition's stress-free wurtzite phase. The gap counts a defect's level. The nearest checks against measurements follow. The HSE06 gap, against AlScN, AlBN, AlYN and ZnMgO films: 12% off on 13 values (mark 10%); the changes are 39% off; 7 of 8 go the right way. This missed our marks."], "members": [{"member": "Mg", "r²SCAN+rVV10": 2.83, "r²SCAN": 2.85, "PBEsol": 2.42, "LDA": 2.39, "HSE06": 3.63}, {"member": "Ca", "r²SCAN+rVV10": 2.61, "r²SCAN": 2.62, "PBEsol": 2.24, "LDA": 2.21, "HSE06": 3.44}, {"member": "Zn", "r²SCAN+rVV10": 2.64, "r²SCAN": 2.66, "PBEsol": 2.27, "LDA": 2.25, "HSE06": 3.47}], "agreement": {"margin": 0.03, "all methods": {"on_each_member's_sign": {"agree": 3, "disagree": 0}, "on_each_pair's_order": {"agree": 2, "disagree": 0, "too_close_to_tell": 1}}, "r²SCAN against r²SCAN+rVV10": {"on_each_member's_sign": {"agree": 3, "disagree": 0}, "on_each_pair's_order": {"agree": 2, "disagree": 0, "too_close_to_tell": 1}, "mean_difference": 0.0167, "mean_absolute_difference_as_percent_of_the_mean_size": 0.6, "mean_absolute_difference_in_changes_between_members_as_percent_of_their_mean_size": 4.5}, "PBEsol against r²SCAN+rVV10": {"on_each_member's_sign": {"agree": 3, "disagree": 0}, "on_each_pair's_order": {"agree": 2, "disagree": 0, "too_close_to_tell": 1}, "mean_difference": -0.383, "mean_absolute_difference_as_percent_of_the_mean_size": 14.2, "mean_absolute_difference_in_changes_between_members_as_percent_of_their_mean_size": 18.2}, "LDA against r²SCAN+rVV10": {"on_each_member's_sign": {"agree": 3, "disagree": 0}, "on_each_pair's_order": {"agree": 2, "disagree": 0, "too_close_to_tell": 1}, "mean_difference": -0.41, "mean_absolute_difference_as_percent_of_the_mean_size": 15.2, "mean_absolute_difference_in_changes_between_members_as_percent_of_their_mean_size": 22.7}, "HSE06 against r²SCAN+rVV10": {"on_each_member's_sign": {"agree": 3, "disagree": 0}, "on_each_pair's_order": {"agree": 2, "disagree": 0, "too_close_to_tell": 1}, "mean_difference": 0.82, "mean_absolute_difference_as_percent_of_the_mean_size": 30.4, "mean_absolute_difference_in_changes_between_members_as_percent_of_their_mean_size": 13.6}}}, {"quantity": "the barrier to uniform reversal by the layered hexagonal structure, in meV per formula unit", "methods_and_checks": ["DFT, from structures that the learned potential PET-MAD proposed. Each semilocal functional has its own relaxations, and any other method is a single point on those of r²SCAN+rVV10. A film is a bulk cell, strained from its own composition's stress-free wurtzite phase. A barrier is its top over the starting state, so it leaves out the larger climb from any lower structure on the way. Barriers have no measured values. The nearest checks against measurements follow, for r²SCAN+rVV10. The steepest slope of a uniform reversal's energy against its polarisation, in stress-free cells, against alloy films' coercive fields: 4.0 times as large on 9 values (mark 50%). This missed our marks. In clamped AlScN it's 6 times. Films switch by nuclei and moving walls. That slope's relative changes, against those of coercive fields: the changes are 39% off; 12 of 14 go the right way. This met our marks."], "members": [{"member": "Mg", "r²SCAN+rVV10": 194.4, "r²SCAN": 201.9, "PBEsol": 162.9, "LDA": 161.2, "HSE06": 191.2}, {"member": "Ca", "r²SCAN+rVV10": 237.5, "r²SCAN": 245.0, "PBEsol": 197.8, "LDA": 196.4, "HSE06": 234.4}, {"member": "Zn", "r²SCAN+rVV10": 230.4, "r²SCAN": 237.4, "PBEsol": 197.8, "LDA": 199.7, "HSE06": 228.3}], "agreement": {"margin": 2.0, "all methods": {"on_each_member's_sign": {"agree": 3, "disagree": 0}, "on_each_pair's_order": {"agree": 2, "disagree": 1}}, "r²SCAN against r²SCAN+rVV10": {"on_each_member's_sign": {"agree": 3, "disagree": 0}, "on_each_pair's_order": {"agree": 3, "disagree": 0}, "mean_difference": 7.33, "mean_absolute_difference_as_percent_of_the_mean_size": 3.3, "mean_absolute_difference_in_changes_between_members_as_percent_of_their_mean_size": 1.2}, "PBEsol against r²SCAN+rVV10": {"on_each_member's_sign": {"agree": 3, "disagree": 0}, "on_each_pair's_order": {"agree": 2, "disagree": 0, "too_close_to_tell": 1}, "mean_difference": -34.6, "mean_absolute_difference_as_percent_of_the_mean_size": 15.7, "mean_absolute_difference_in_changes_between_members_as_percent_of_their_mean_size": 19.0}, "LDA against r²SCAN+rVV10": {"on_each_member's_sign": {"agree": 3, "disagree": 0}, "on_each_pair's_order": {"agree": 2, "disagree": 1}, "mean_difference": -35.0, "mean_absolute_difference_as_percent_of_the_mean_size": 15.9, "mean_absolute_difference_in_changes_between_members_as_percent_of_their_mean_size": 24.1}, "HSE06 against r²SCAN+rVV10": {"on_each_member's_sign": {"agree": 3, "disagree": 0}, "on_each_pair's_order": {"agree": 3, "disagree": 0}, "mean_difference": -2.8, "mean_absolute_difference_as_percent_of_the_mean_size": 1.3, "mean_absolute_difference_in_changes_between_members_as_percent_of_their_mean_size": 2.6}}}, {"quantity": "the barrier on the lowest free path found, in meV per formula unit", "methods_and_checks": ["DFT, from structures that the learned potential PET-MAD proposed. Each semilocal functional has its own relaxations, and any other method is a single point on those of r²SCAN+rVV10. A film is a bulk cell, strained from its own composition's stress-free wurtzite phase. A barrier is its top over the starting state, so it leaves out the larger climb from any lower structure on the way. On a free path the rows of atoms needn't reverse in step, so its barrier depends on the cell's size. The main method is r²SCAN+rVV10. The other methods have only the saddle that is highest in the main one. Barriers have no measured values. The nearest checks against measurements follow, for r²SCAN+rVV10. The steepest slope of a uniform reversal's energy against its polarisation, in stress-free cells, against alloy films' coercive fields: 4.0 times as large on 9 values (mark 50%). This missed our marks. In clamped AlScN it's 6 times. Films switch by nuclei and moving walls. That slope's relative changes, against those of coercive fields: the changes are 39% off; 12 of 14 go the right way. This met our marks."], "members": [{"member": "Mg", "r²SCAN+rVV10": 70.8, "r²SCAN": 68.9, "PBEsol": 68.3, "LDA": 70.0, "HSE06": 69.2}, {"member": "Ca", "r²SCAN+rVV10": 62.4, "r²SCAN": 60.5, "PBEsol": 58.8, "LDA": 60.9, "HSE06": 60.1}, {"member": "Zn", "r²SCAN+rVV10": 74.4, "r²SCAN": 72.5, "PBEsol": 70.5, "LDA": 72.5, "HSE06": 72.5}], "agreement": {"margin": 2.0, "all methods": {"on_each_member's_sign": {"agree": 3, "disagree": 0}, "on_each_pair's_order": {"agree": 3, "disagree": 0}}, "r²SCAN against r²SCAN+rVV10": {"on_each_member's_sign": {"agree": 3, "disagree": 0}, "on_each_pair's_order": {"agree": 3, "disagree": 0}, "mean_difference": -1.9, "mean_absolute_difference_as_percent_of_the_mean_size": 2.7, "mean_absolute_difference_in_changes_between_members_as_percent_of_their_mean_size": 0.0}, "PBEsol against r²SCAN+rVV10": {"on_each_member's_sign": {"agree": 3, "disagree": 0}, "on_each_pair's_order": {"agree": 3, "disagree": 0}, "mean_difference": -3.33, "mean_absolute_difference_as_percent_of_the_mean_size": 4.8, "mean_absolute_difference_in_changes_between_members_as_percent_of_their_mean_size": 11.7}, "LDA against r²SCAN+rVV10": {"on_each_member's_sign": {"agree": 3, "disagree": 0}, "on_each_pair's_order": {"agree": 3, "disagree": 0}, "mean_difference": -1.4, "mean_absolute_difference_as_percent_of_the_mean_size": 2.0, "mean_absolute_difference_in_changes_between_members_as_percent_of_their_mean_size": 9.2}, "HSE06 against r²SCAN+rVV10": {"on_each_member's_sign": {"agree": 3, "disagree": 0}, "on_each_pair's_order": {"agree": 3, "disagree": 0}, "mean_difference": -1.93, "mean_absolute_difference_as_percent_of_the_mean_size": 2.8, "mean_absolute_difference_in_changes_between_members_as_percent_of_their_mean_size": 5.8}}}, {"quantity": "the polarisation that reverses by the layered hexagonal structure, in μC/cm²", "methods_and_checks": ["DFT, from structures that the learned potential PET-MAD proposed. Each semilocal functional has its own relaxations, and any other method is a single point on those of r²SCAN+rVV10. A film is a bulk cell, strained from its own composition's stress-free wurtzite phase. The nearest checks against measurements follow, for r²SCAN+rVV10. The polarisation, against the remanent one of AlScN, AlBN, AlYN, AlGdN, GaScN and ZnMgO films: 7% off on 15 values (mark 10%); the changes are 37% off; 6 of 6 go the right way. This met our marks."], "members": [{"member": "Mg", "r²SCAN+rVV10": 112.7, "r²SCAN": 112.9, "PBEsol": 110.7, "LDA": 111.9}, {"member": "Ca", "r²SCAN+rVV10": 111.1, "r²SCAN": 111.3, "PBEsol": 109.1, "LDA": 110.0}, {"member": "Zn", "r²SCAN+rVV10": 114.9, "r²SCAN": 115.1, "PBEsol": 113.2, "LDA": 114.7}], "agreement": {"margin": 0.3, "all methods": {"on_each_member's_sign": {"agree": 3, "disagree": 0}, "on_each_pair's_order": {"agree": 3, "disagree": 0}}, "r²SCAN against r²SCAN+rVV10": {"on_each_member's_sign": {"agree": 3, "disagree": 0}, "on_each_pair's_order": {"agree": 3, "disagree": 0}, "mean_difference": 0.2, "mean_absolute_difference_as_percent_of_the_mean_size": 0.2, "mean_absolute_difference_in_changes_between_members_as_percent_of_their_mean_size": 0.0}, "PBEsol against r²SCAN+rVV10": {"on_each_member's_sign": {"agree": 3, "disagree": 0}, "on_each_pair's_order": {"agree": 3, "disagree": 0}, "mean_difference": -1.9, "mean_absolute_difference_as_percent_of_the_mean_size": 1.7, "mean_absolute_difference_in_changes_between_members_as_percent_of_their_mean_size": 7.9}, "LDA against r²SCAN+rVV10": {"on_each_member's_sign": {"agree": 3, "disagree": 0}, "on_each_pair's_order": {"agree": 3, "disagree": 0}, "mean_difference": -0.7, "mean_absolute_difference_as_percent_of_the_mean_size": 0.6, "mean_absolute_difference_in_changes_between_members_as_percent_of_their_mean_size": 23.7}}}]}